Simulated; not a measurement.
{"material": "amorphous In₅₉Zn₄₁ oxide", "family": "amorphous oxide semiconductors", "design": {"base": "In", "second": "Zn", "second_percent": 41, "third": null, "third_percent": 0, "fourth": null, "fourth_percent": 0}, "nominal_atomic_percent": {"In": 25.71, "O": 56.43, "Zn": 17.86}, "method": "One cell of this glass, which learned potentials quenched from the melt and DFT then relaxed. One cell's values scatter about the glass's. Springs kept the hot anions from pairing. So fast a quench leaves more disorder than a real glass has, and the composition may really crystallise or unmix. VASP then calculated the cells in r²SCAN+rVV10 at one k-point, without spin. A cell counts as relaxed if no force is over 0.15 eV/Å. A learned potential proposes how the ions follow a strain or a field, and directions in which it slides are pinned. That can leave one cell's modulus a fifth too high. The moduli are Voigt's averages, an upper bound. Neighbours are counted within 1.32 times the cation's usual distance to its three nearest anions, and their means are over the cations. The mean bond length averages each kind of bond's median. The formation energy is from the elements' crystals and molecules, whose runs had their own cutoff and k-meshes, with no correction. The electrons' responses are plain r²SCAN's. ε∞ is from our DFT code, by perturbation theory on a 3×3×3 mesh, with the cells as VASP had relaxed them. The ions' part of κ is VASP's, with Born charges from a finite field at one k-point. The spectrum is VASP's, of independent electrons on a 3×3×3 mesh, with the empty bands raised by HSE06's shift. Tauc's line is fitted where α is 30,000 to 200,000 per cm, and no gap is given where it ends well below the cells' lowest transitions. The index is at 633 nm, from our DFT code's ε∞, with that spectrum's dispersion.", "check_against_measurements": {"summary": "Against measurements on dense films and bulk glasses of oxides and oxynitrides, this method's mean error, and its root-mean-square error in a change, were: density 1% low and 5% (45 cases); Young's modulus 18% low and 21% (29 cases); index 1% high and 3% (34 cases); dielectric constant κ 3% low and 37% (76 cases); Tauc gap 13% low and 23% (31 cases, and 1 with no value). Over amorphous materials of all sorts, they were 1% high and 2% for 50 bond lengths, and 1% high and 13% for 53 coordination numbers. No formation energy or thermal conductivity was compared. Those cases had ε∞ from VASP's finite field at one k-point, so the index and κ with our DFT code's ε∞ haven't been compared with measurements.", "properties": {"density": {"bar": "met", "least_change_taken_as_resolved": "12%"}, "Young's modulus": {"bar": "missed, with an error in a change of 21% (23% among films), against a bar of 11% and 64% for predicting no change", "least_change_taken_as_resolved": "26%"}, "refractive index": {"bar": "missed, with an error in a change of 4.1% among films, against a bar of 3.5% and 19% for predicting no change", "least_change_taken_as_resolved": "7%"}, "dielectric constant κ": {"bar": "missed, with an error in a change of 37% (45% among films), against a bar of 15% and 90% for predicting no change", "least_change_taken_as_resolved": "57%"}, "mean bond length": {"bar": "missed, with an error in a change of 2.7% among films, against a bar of 2% and 22% for predicting no change", "least_change_taken_as_resolved": "4%"}, "mean coordination number": {"bar": "missed, with an error in a change of 13% (15% among films), against a bar of 10% and 69% for predicting no change", "least_change_taken_as_resolved": "17%"}}}, "atoms_in_the_cell": {"In": 26, "O": 57, "Zn": 18}, "density_g_per_cm3": 6.378, "youngs_modulus_gpa": 90.006, "mean_coordination": 4.909, "mean_bond_length_angstrom": 2.095, "formation_energy_ev_per_atom": -1.671, "static_dielectric_constant": 14.465, "refractive_index": 2.248, "bulk_modulus_gpa": 110.243, "shear_modulus_gpa": 32.995, "electronic_dielectric_constant": 4.573, "hse06_gap_between_levels_at_gamma_ev": 2.029, "failures": [], "structure_from_the_learned_potential": {"cubic_cell_side_angstrom": 11.009, "positions_angstrom": {"In": [[8.262, 6.396, 7.842], [4.079, 10.875, 0.509], [10.807, 4.281, 9.554], [5.886, 5.67, 10.801], [6.117, 4.373, 4.945], [1.009, 7.114, 3.78], [4.31, 1.194, 6.288], [0.443, 1.48, 6.233], [5.792, 10.171, 3.896], [7.241, 3.071, 7.819], [7.804, 1.732, 4.03], [9.859, 0.924, 9.315], [7.782, 10.472, 6.986], [9.454, 9.188, 2.339], [9.212, 7.235, 10.792], [8.735, 5.221, 2.312], [2.138, 6.889, 7.389], [2.257, 2.974, 0.707], [0.303, 3.265, 3.496], [7.312, 0.373, 0.757], [1.853, 10.773, 3.036], [3.578, 7.686, 0.748], [8.373, 7.539, 4.853], [4.233, 9.733, 8.515], [3.988, 2.269, 3.33], [2.834, 4.154, 5.82]], "O": [[7.126, 4.524, 1.106], [4.749, 9.028, 10.476], [10.989, 7.833, 0.813], [7.208, 6.944, 9.751], [10.852, 10.212, 9.765], [2.913, 1.19, 1.766], [9.109, 3.366, 3.416], [1.608, 5.995, 5.475], [0.336, 2.291, 8.895], [8.339, 1.215, 8.005], [5.736, 10.254, 1.808], [4.45, 5.53, 4.44], [0.978, 8.509, 7.075], [4.941, 8.439, 4.545], [2.558, 9.489, 1.216], [0.948, 5.333, 8.192], [9.633, 5.1, 0.185], [7.991, 9.445, 0.268], [9.356, 5.947, 5.996], [3.4, 10.471, 6.789], [10.855, 5.462, 2.938], [7.607, 3.077, 5.717], [9.834, 7.332, 8.863], [0.35, 2.675, 1.485], [8.117, 8.396, 6.711], [0.709, 1.156, 4.171], [4.019, 3.777, 1.645], [0.002, 10.524, 1.84], [6.119, 2.635, 3.195], [2.343, 3.655, 3.795], [2.342, 6.614, 2.177], [7.593, 8.977, 3.483], [3.969, 0.351, 4.198], [5.507, 1.892, 7.806], [5.42, 7.028, 1.59], [3.969, 7.906, 7.372], [6.341, 3.84, 9.692], [10.89, 3.444, 5.671], [3.958, 6.22, 10.284], [8.534, 0.504, 2.496], [5.615, 1.47, 0.229], [10.297, 10.778, 6.632], [3.209, 0.225, 9.613], [8.813, 1.765, 10.978], [6.323, 9.977, 8.399], [3.519, 5.184, 7.51], [8.478, 7.259, 1.729], [10.26, 8.305, 4.152], [1.817, 9.081, 4.36], [6.579, 5.375, 6.93], [3.195, 2.992, 9.84], [4.534, 3.005, 5.314], [1.431, 4.766, 10.856], [2.345, 2.187, 6.818], [8.869, 4.301, 8.595], [7.32, 5.895, 3.943], [6.838, 0.314, 5.297]], "Zn": [[4.99, 2.334, 9.569], [10.713, 8.954, 8.36], [0.794, 9.542, 0.295], [0.621, 5.962, 1.122], [0.199, 9.441, 5.551], [8.188, 3.709, 10.585], [10.112, 1.267, 1.561], [3.368, 5.15, 2.866], [3.427, 9.032, 5.536], [6.681, 8.831, 9.849], [2.874, 4.87, 9.394], [9.082, 4.197, 5.258], [0.058, 5.24, 6.51], [2.226, 1.658, 8.758], [5.854, 3.108, 1.32], [5.506, 6.914, 3.57], [6.783, 8.427, 1.647], [5.065, 6.381, 7.257]]}}, "structure_relaxed_by_dft": {"cubic_cell_side_angstrom": 10.973, "positions_angstrom": {"In": [[8.236, 6.388, 7.821], [4.068, 10.835, 0.507], [10.78, 4.262, 9.527], [5.847, 5.645, 10.774], [6.099, 4.333, 4.909], [0.997, 7.09, 3.767], [4.296, 1.178, 6.257], [0.412, 1.492, 6.26], [5.764, 10.13, 3.882], [7.204, 3.087, 7.783], [7.794, 1.703, 4.023], [9.813, 0.931, 9.291], [7.745, 10.44, 6.979], [9.425, 9.174, 2.349], [9.193, 7.253, 10.755], [8.716, 5.206, 2.293], [2.144, 6.871, 7.37], [2.262, 2.968, 0.708], [0.296, 3.25, 3.49], [7.295, 0.361, 0.739], [1.855, 10.745, 3.044], [3.557, 7.658, 0.753], [8.334, 7.514, 4.843], [4.21, 9.694, 8.486], [3.982, 2.256, 3.303], [2.821, 4.134, 5.792]], "O": [[7.109, 4.517, 1.104], [4.731, 8.988, 10.445], [10.968, 7.82, 0.823], [7.188, 6.902, 9.724], [10.837, 10.206, 9.743], [2.902, 1.19, 1.75], [9.079, 3.334, 3.385], [1.613, 5.98, 5.46], [0.325, 2.282, 8.805], [8.299, 1.231, 7.98], [5.723, 10.212, 1.796], [4.431, 5.501, 4.44], [1.013, 8.507, 7.055], [4.921, 8.4, 4.534], [2.563, 9.46, 1.239], [0.942, 5.342, 8.182], [9.619, 5.111, 0.181], [7.991, 9.406, 0.246], [9.325, 5.941, 5.981], [3.372, 10.433, 6.766], [10.815, 5.437, 2.94], [7.596, 3.05, 5.692], [9.797, 7.359, 8.82], [0.356, 2.669, 1.473], [8.021, 8.357, 6.697], [0.694, 1.145, 4.195], [4.033, 3.776, 1.625], [0.012, 10.494, 1.851], [6.111, 2.607, 3.182], [2.334, 3.634, 3.761], [2.333, 6.599, 2.174], [7.558, 8.95, 3.485], [3.937, 0.331, 4.167], [5.484, 1.89, 7.767], [5.397, 6.993, 1.586], [3.981, 7.874, 7.354], [6.301, 3.836, 9.655], [10.846, 3.442, 5.653], [3.931, 6.214, 10.238], [8.508, 0.471, 2.487], [5.599, 1.45, 0.218], [10.24, 10.723, 6.646], [3.172, 0.202, 9.589], [8.779, 1.774, 10.95], [6.294, 9.975, 8.395], [3.516, 5.153, 7.478], [8.457, 7.243, 1.734], [10.216, 8.277, 4.151], [1.804, 9.043, 4.335], [6.577, 5.326, 6.907], [3.179, 2.969, 9.805], [4.518, 2.982, 5.283], [1.434, 4.741, 10.823], [2.336, 2.182, 6.785], [8.845, 4.294, 8.573], [7.304, 5.852, 3.931], [6.792, 0.312, 5.29]], "Zn": [[4.971, 2.316, 9.532], [10.671, 8.983, 8.301], [0.814, 9.528, 0.299], [0.616, 5.941, 1.111], [0.206, 9.419, 5.528], [8.156, 3.714, 10.538], [10.081, 1.265, 1.56], [3.36, 5.137, 2.85], [3.401, 8.982, 5.521], [6.651, 8.778, 9.807], [2.869, 4.845, 9.35], [9.039, 4.207, 5.213], [0.057, 5.229, 6.495], [2.224, 1.639, 8.718], [5.863, 3.081, 1.305], [5.493, 6.879, 3.563], [6.76, 8.393, 1.639], [5.062, 6.337, 7.238]]}}, "run_times": ["melt and quench on the learned potential PET-MAD-S 1.6, 6 runs (101 atoms): 1,981 to 3,466 s each on 16 vCPUs (AMD EPYC, Intel Xeon).", "r²SCAN response to a field in our DFT code, 4 runs (101 atoms): 31 to 36 s each on one H100."]}